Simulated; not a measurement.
{"formula": "Fe2AlO4", "space_group": "I-4m2", "property": "Raman spectrum", "method": {"name": "harmonic modes at Γ, from force constants by displacements in r²SCAN+U", "program": "The DFT code, with our own scripts for the modes and their symmetries", "known_error": "In our tests on 11 magnets with a gap, ten of them with a U, half of 62 measured Raman lines were met within 1.2%, and nine in ten within 3.8%; none of those crystals had an imaginary mode at Γ."}, "notes": ["Only a few kinds of bond are examined in naming a mode's motion, so it may also stretch others.", "The lines' areas aren't calculated.", "Scattering by magnons is left out.", "A negative frequency is an imaginary one.", "Wavevectors q are in the reciprocal axes of the conventional cell.", "The remaining notes are on the crystal's structure and ground state.", "In our tests on oxides, the gap in r²SCAN with a U missed measured ones by 0.5 eV on average, and was about as often too wide as too narrow.", "r²SCAN+U can choose the wrong magnetic order, or give one to a crystal that really has none.", "With a U, an order of the d orbitals can distort a crystal far more than it really does."], "caution": "Some of these results are doubtful; see the notes after them.", "values": {"lines_allowed_by_symmetry": 26, "strongest_line_cm-1": null, "strongest_line_percent_of_area": null, "strongest_line_efficiency_1e-9_per_cm_per_sr": null, "total_efficiency_1e-9_per_cm_per_sr": null, "lines": [{"frequency_cm-1": -555, "symmetry": "E", "kinetic_energy_and_motion": "O 93%"}, {"frequency_cm-1": 71, "symmetry": "B2", "kinetic_energy_and_motion": "Fe 82%"}, {"frequency_cm-1": 150, "symmetry": "E", "kinetic_energy_and_motion": "Fe 92%"}, {"frequency_cm-1": 170, "symmetry": "A1", "kinetic_energy_and_motion": "Fe 97%"}, {"frequency_cm-1": 225, "symmetry": "E", "kinetic_energy_and_motion": "Fe 72%, Al 16%"}, {"frequency_cm-1": 231, "symmetry": "B1", "kinetic_energy_and_motion": "Fe 97%"}, {"frequency_cm-1": 307, "symmetry": "B2", "kinetic_energy_and_motion": "O 53%, Al 40%; shifts AlO₄ groups"}, {"frequency_cm-1": 312, "symmetry": "A1", "kinetic_energy_and_motion": "Fe 69%, O 31%"}, {"frequency_cm-1": 312, "symmetry": "E", "kinetic_energy_and_motion": "O 85%; turns AlO₄ groups"}, {"frequency_cm-1": 320, "symmetry": "A1", "kinetic_energy_and_motion": "O 71%, Fe 29%; bends AlO₄ groups"}, {"frequency_cm-1": 334, "symmetry": "B1", "kinetic_energy_and_motion": "O 98%; bends AlO₄ groups"}, {"frequency_cm-1": 340, "symmetry": "B2", "kinetic_energy_and_motion": "O 62%, Fe 26%; stretches Fe–O"}, {"frequency_cm-1": 343, "symmetry": "E", "kinetic_energy_and_motion": "O 70%, Fe 24%; stretches Fe–O"}, {"frequency_cm-1": 367, "symmetry": "E", "kinetic_energy_and_motion": "O 59%, Al 32%"}, {"frequency_cm-1": 396, "symmetry": "E", "kinetic_energy_and_motion": "O 91%; turns AlO₄ groups"}, {"frequency_cm-1": 436, "symmetry": "B2", "kinetic_energy_and_motion": "Al 44%, Fe 30%, O 27%; bends AlO₄ groups"}, {"frequency_cm-1": 452, "symmetry": "E", "kinetic_energy_and_motion": "Al 40%, Fe 37%, O 23%"}, {"frequency_cm-1": 481, "symmetry": "B1", "kinetic_energy_and_motion": "O 99%; bends AlO₄ groups"}, {"frequency_cm-1": 499, "symmetry": "A1", "kinetic_energy_and_motion": "O 98%; bends AlO₄ groups"}, {"frequency_cm-1": 544, "symmetry": "B2", "kinetic_energy_and_motion": "O 88%; bends AlO₄ groups"}, {"frequency_cm-1": 622, "symmetry": "E", "kinetic_energy_and_motion": "O 59%, Al 41%; stretches Al–O antisymmetrically"}, {"frequency_cm-1": 645, "symmetry": "B2", "kinetic_energy_and_motion": "O 64%, Al 36%; stretches Al–O antisymmetrically"}, {"frequency_cm-1": 667, "symmetry": "E", "kinetic_energy_and_motion": "O 70%, Al 30%; stretches Al–O antisymmetrically"}, {"frequency_cm-1": 672, "symmetry": "B2", "kinetic_energy_and_motion": "O 66%, Al 33%; stretches Al–O antisymmetrically"}, {"frequency_cm-1": 693, "symmetry": "A1", "kinetic_energy_and_motion": "O 97%; stretches Al–O symmetrically"}, {"frequency_cm-1": 738, "symmetry": "A1", "kinetic_energy_and_motion": "O 100%; stretches Al–O symmetrically"}], "optical_modes_by_where_symmetry_allows_them": {"Raman": "6A1 + 3B1", "Raman and infrared": "7B2 + 10E", "neither Raman nor infrared": "3A2"}}, "structure": {"cell": {"a": 5.88, "c": 8.252}, "sites": [["Fe", "8i", 0.2445, 0, 0.3742], ["Al", "2a", 0, 0, 0], ["Al", "2c", 0, 0.5, 0.25], ["O", "8i", 0.2482, 0, 0.1271], ["O", "8i", 0.2542, 0, 0.6231]], "relaxed_in": "r²SCAN+U (U = 2.5 eV on Fe)", "starting_structure": "a calculated one from the Materials Project"}, "ground_state": {"method": "r²SCAN+U", "program": "dft", "energy_above_hull_meV_per_atom": 63, "magnetic_order": "antiferromagnetic", "kind_of_order_is_decided_in_this_method": false}, "notes_on_the_results": {"notes": ["In frozen waves, with the same functional and other k-points, the mode nearest to the one at 555i cm⁻¹ lies at 453i, so that frequency is doubtful.", "In frozen waves, with the same functional and other k-points, the mode nearest to the one at 71 cm⁻¹ lies at 145, so that frequency is doubtful.", "In frozen waves, with the same functional and other k-points, the mode nearest to the one at 170 cm⁻¹ lies at 151, so that frequency is doubtful.", "In frozen waves, with the same functional and other k-points, the mode nearest to the one at 544 cm⁻¹ lies at 515, so that frequency is doubtful.", "No program here can calculate the response to a field of this crystal in r²SCAN+U.", "An imaginary frequency means that in r²SCAN+U the crystal would distort along that vibration. Moving the atoms along the vibration at 555i cm⁻¹ would lower the space group to Cm or C2, or further, depending on how its components are combined.", "Its harmonic spectrum, by frozen waves, has a mode of 692i cm⁻¹ at the zone-boundary point q = (0, 0, 1), so the crystal may distort at 0 K, and all of this is for the undistorted structure. With a Hubbard U, so large an imaginary mode probably means that the electrons' calculated state is itself unstable, or nearly so, to an order of charges or orbitals that its cell or symmetry leaves out. It then doesn't show that the real crystal distorts. The numbers here are for that same state, and may be far off.", "The remaining notes are on the crystal's structure and ground state.", "The crystal's structure is within 0.1 Å of space group Fd-3m.", "The crystal's relaxation began in space group Fd-3m with 14 atoms in the primitive cell, and didn't keep that symmetry.", "Another structure of this formula, one from the Materials Project in space group Imma, which starts out like the crystal and relaxes to a lower minimum, lies 6 meV per atom below the crystal.", "Against the structure on which the magnetic orders were first compared, the lowest one's relaxation shifts atoms by up to 0.04 Å."]}, "run_times": {"this_property": ["r²SCAN+U finite-difference Γ-point phonons with their ground state (28 atoms, 150 k-points, spin-polarised): 21 min on 16 vCPUs (AMD EPYC)."]}}